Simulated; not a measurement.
{"formula": "TiSnO4", "space_group": "Cm", "property": "electric field gradients and quadrupole couplings", "method": {"name": "r²SCAN", "program": "dft", "known_error": "In our tests on 74 crystals, 83 quadrupole couplings of various elements lay typically 10% from the measured ones, and within 25% four times in five, though small ones can be far off."}, "notes": ["The gradients are for atoms at rest. Vzz is the tensor's principal value of largest size. A coupling is the size of eQVzz/h, for the isotope's tabulated quadrupole moment Q (Stone, IAEA, INDC(NDS)-0833, 2021). A site's number counts its element's sites in the structure's order.", "Spin–orbit coupling is left out, which can move the gradients at and beside Sn. In our tests it moved some heavy elements' by next to nothing, and Bi's in Bi₂Se₃ by over half.", "The remaining notes are on the crystal's structure and ground state.", "The gap in r²SCAN is typically 20 to 30% too narrow, by our tests."], "caution": "Some of these results are doubtful; see the notes after them.", "structure": {"cell": {"a": 9.078, "b": 6.603, "c": 7.346, "beta": 112.33}, "sites": [["Ti", "2a", 0, 0, 0], ["Ti", "2a", 0.02, 0, 0.5073], ["Ti", "2a", 0.3414, 0, 0.8175], ["Sn", "2a", 0.343, 0, 0.317], ["Sn", "2a", 0.6761, 0, 0.1499], ["Sn", "2a", 0.6811, 0, 0.6532], ["O", "2a", 0.1153, 0, 0.7772], ["O", "2a", 0.2446, 0, 0.5303], ["O", "2a", 0.4383, 0, 0.1052], ["O", "2a", 0.5667, 0, 0.8463], ["O", "2a", 0.7909, 0, 0.4534], ["O", "2a", 0.9136, 0, 0.1893], ["O", "4b", 0.0144, 0.297, 0.4802], ["O", "4b", 0.1692, 0.1922, 0.1442], ["O", "4b", 0.351, 0.3019, 0.829]], "relaxed_in": "r²SCAN", "starting_structure": "a calculated one from the Materials Project"}, "values": {"sites": {"Ti1": {"Vzz_1e21_V_per_m2": -2.66, "asymmetry": 0.68, "Vzz_axis": "at 87° to its shortest bond (to O)", "isotope": "49Ti", "quadrupole_coupling_size_MHz": 15.9, "highest_NQR_line_MHz": 3.24}, "Ti2": {"Vzz_1e21_V_per_m2": 3.18, "asymmetry": 0.27, "Vzz_axis": "at 45° to its shortest bond (to O)", "isotope": "49Ti", "quadrupole_coupling_size_MHz": 19.0, "highest_NQR_line_MHz": 4.04}, "Ti3": {"Vzz_1e21_V_per_m2": -2.4, "asymmetry": 0.1, "Vzz_axis": "at 31° to its shortest bond (to O)", "isotope": "49Ti", "quadrupole_coupling_size_MHz": 14.3, "highest_NQR_line_MHz": 3.07}, "Sn1": {"Vzz_1e21_V_per_m2": -4.87, "asymmetry": 0.56}, "Sn2": {"Vzz_1e21_V_per_m2": 6.14, "asymmetry": 0.1}, "Sn3": {"Vzz_1e21_V_per_m2": 3.87, "asymmetry": 0.92}, "O1": {"Vzz_1e21_V_per_m2": 2.54, "asymmetry": 0.7, "isotope": "17O", "quadrupole_coupling_size_MHz": 1.57, "highest_NQR_line_MHz": 0.437}, "O2": {"Vzz_1e21_V_per_m2": 5.34, "asymmetry": 0.75, "isotope": "17O", "quadrupole_coupling_size_MHz": 3.31, "highest_NQR_line_MHz": 0.912}, "O3": {"Vzz_1e21_V_per_m2": -7.78, "asymmetry": 0.62, "isotope": "17O", "quadrupole_coupling_size_MHz": 4.81, "highest_NQR_line_MHz": 1.36}, "O4": {"Vzz_1e21_V_per_m2": -7.93, "asymmetry": 0.54, "isotope": "17O", "quadrupole_coupling_size_MHz": 4.91, "highest_NQR_line_MHz": 1.4}, "O5": {"Vzz_1e21_V_per_m2": -7.49, "asymmetry": 0.65, "isotope": "17O", "quadrupole_coupling_size_MHz": 4.64, "highest_NQR_line_MHz": 1.3}, "O6": {"Vzz_1e21_V_per_m2": -5.09, "asymmetry": 0.84, "isotope": "17O", "quadrupole_coupling_size_MHz": 3.15, "highest_NQR_line_MHz": 0.855}, "O7": {"Vzz_1e21_V_per_m2": -8.04, "asymmetry": 0.24, "isotope": "17O", "quadrupole_coupling_size_MHz": 4.98, "highest_NQR_line_MHz": 1.48}, "O8": {"Vzz_1e21_V_per_m2": -7.69, "asymmetry": 0.61, "isotope": "17O", "quadrupole_coupling_size_MHz": 4.76, "highest_NQR_line_MHz": 1.34}, "O9": {"Vzz_1e21_V_per_m2": -5.16, "asymmetry": 0.8, "isotope": "17O", "quadrupole_coupling_size_MHz": 3.19, "highest_NQR_line_MHz": 0.874}}}, "ground_state": {"method": "r²SCAN", "program": "dft", "energy_above_hull_meV_per_atom": 34, "magnetic_order": "none"}, "notes_on_the_results": {"notes": ["Where the asymmetry is near 1, Vzz's sign and axis say little.", "The remaining notes are on the crystal's structure and ground state.", "Another structure of this formula, one from the Materials Project in space group Cmmm, lies 9 meV per atom below the crystal."]}, "run_times": {"this_property": ["r²SCAN single point with electric field gradients (18 atoms, 192 k-points): 11 s on 16 vCPUs (AMD EPYC)."]}}